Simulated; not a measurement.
{"formula": "NaTl2AlBr6", "space_group": "P-3m1", "property": "effective masses", "method": {"name": "r²SCAN+rVV10 without spin–orbit coupling or phonons, as the bare bands' conductivity masses, averaged over each edge's carriers at 300 K", "program": "The DFT code and BoltzTraP2 26.3.1", "known_error": "In our tests against HSE06 with spin–orbit coupling, r²SCAN's mean masses were 8% off for the electrons of 12 semiconductors and 13% off for the holes of nine, which were mostly too light."}, "notes": ["A carrier's mass is the harmonic mean over directions.", "The distance to the next band is the least at one k-point, among the states within 0.1 eV of the edge.", "Spin–orbit coupling on its heavy atoms can change the masses markedly.", "The remaining notes are on the crystal's structure and ground state.", "Without spin–orbit coupling, the gap in r²SCAN+rVV10 of a halide of Tl or Pb is typically about 10% too narrow."], "values": {"electron_mass_mₑ": 0.66, "electron_masses_by_direction_mₑ": {"in the ab plane": 0.53, "along c": 1.2}, "electron_density_of_states_mass_mₑ": 0.68, "effective_density_of_conduction_states_at_300_K_per_cm3": 1.4e+19, "conduction_bottom_at": "Γ", "distance_to_the_next_conduction_band_eV": 0.97, "hole_mass_mₑ": 1.9, "hole_masses_by_direction_mₑ": {"in the ab plane": 1.4, "along c": 7.8}, "hole_density_of_states_mass_mₑ": 2.1, "effective_density_of_valence_states_at_300_K_per_cm3": 7.4e+19, "valence_top_at": "Γ", "distance_to_the_next_valence_band_eV": 0.15}, "structure": {"cell": {"a": 7.256, "c": 6.871}, "sites": [["Na", "1a", 0, 0, 0], ["Tl", "2d", "1/3", "2/3", 0.3395], ["Al", "1b", 0, 0, 0.5], ["Br", "6i", 0.1635, 0.8365, 0.7108]], "relaxed_in": "r²SCAN+rVV10", "starting_structure": "a calculated one from the Alexandria database"}, "ground_state": {"method": "r²SCAN+rVV10", "program": "dft", "energy_above_hull_meV_per_atom": 54, "magnetic_order": "none"}, "run_times": {"this_property": ["r²SCAN+rVV10 single point with band energies (10 atoms, 48 k-points, bands at 27 k-points): 23 s on 4 vCPUs (Intel Xeon).", "r²SCAN+rVV10 single point with band energies, 4 runs (10 atoms, 48 k-points): from 9 s (bands at 138 k-points) to 24 s (bands at 320 k-points) on 16 vCPUs (Intel Xeon), summing to 60 s.", "BoltzTraP2, band interpolation and Boltzmann transport (10 atoms, 4 bands, 284 irreducible k-points): 5 s on 4 vCPUs (AMD EPYC).", "Together these used 18 vCPU-minutes."]}}